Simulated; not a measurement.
{"property": "formation energy and charge levels of a defect in a 2D semiconductor or insulator", "host": "monolayer phosphorene (black phosphorus)", "formula": "P", "defect": "an adatom of Sn", "symbol": "Sn_ad", "series": ["Adatoms on monolayer phosphorene, with what is put in changing", "Monolayers with Sn as an adatom, with the host changing"], "method": "Plane-wave PAW DFT in our DFT code, on a free-standing monolayer that repeats only in its plane, with no symmetry and no vibrations. r²SCAN+rVV10 made 96 rough relaxations in a cell of 48 sites at one k-point, from different sites, remade bonds, random moves and net spins, and from the lowest neutral shapes among 120 relaxations in the learned potential PET-MAD and in another. r²SCAN+rVV10 relaxed the lowest few at each charge in the main cell of 144 sites at Γ, and HSE06, which has no dispersion here, relaxed the lowest few of those, and each charge's shape at the next. r²SCAN+rVV10 also tried HSE06's lowest. rev-vdW-DF2 relaxed only r²SCAN+rVV10's lowest, or failing that HSE06's. Each of these three functionals has its own lattice, which is held. Forces were brought under 0.025 eV/Å. The charges from −2 to +2 were tried. The screened hybrid is a single point on HSE06's structure. It is r²SCAN with a share of exact exchange that follows the sheet's calculated screening, from 7% at short range to 100% at long range. Spin–orbit coupling is only in the values that name it, which are single points with any moment along the normal. Each listed charge's lowest state in the main cell was tested by our DFT code's search for lower electronic states. A charged cell is corrected to a lone defect by our own form of the dielectric-slab correction (after Komsa and others, Phys. Rev. X 4, 031044), with r²SCAN+rVV10's static polarisabilities and the far atoms' potentials.", "lab_check_and_known_error": "This kind missed its lab check for levels, sites and ionisation energies, and passed it for the type of doping. The levels were measured by tunnelling in Mo and W dichalcogenides on substrates, while these sheets are free, and are themselves uncertain by 0.1 to 0.35 eV. With spin–orbit shifts added, HSE06's one-electron levels missed 21 measured depths by 0.30 eV on average (14% of the gap, against a mark of 10%), mostly by being shallower, and ordered 87% of clearly different pairs rightly. Its charge transition levels missed 12 by 0.29 eV (15%), the screened hybrid's by 0.27 (14%), and both ordered only 55% rightly. HSE06 had the measured type of doping in 24 of 26 cases, and the site, shape or spin in 10 of 14, some of them measured on thicker crystals, and two hosts' ionisation energies missed by 3% on average. Before doubtful measurements were set aside those were 25 of 29, 10 of 15 and, for three hosts, 6%. No formation energy was checked against a measurement. In r²SCAN+rVV10, and mostly in Mo and W dichalcogenides, a cell about twice as large moved formation energies and levels by 0.02 eV on average (under 1% of the mean energy or gap), though a shallow carrier's can move by 0.2. In that functional VASP repeated 49 formation energies to 0.02 eV on average (0.7% of their mean size), and 99 levels to under 0.01 eV (0.3% of the gap). In 59 cases from across this kind, a search with three times the starts found an HSE06 state that was over 0.1 eV lower (4% of a typical gap) at 10 of 195 charges, by up to 0.85 eV, though at none in a Mo or W dichalcogenide.", "definitions": "A defect counts as named while its guests stay near their sites and no other atom leaves its own by most of a bond. Other defects of the same atoms, such as swaps, weren't searched in full. Charge transition levels are thermodynamic, between the lowest shapes and spins found at each charge, and include the weakly screened energy of charging a sheet in vacuum. Of the band gaps, only the screened hybrid's and G₀W₀'s have that energy too, so a level just beyond another method's edge (a negative depth) can be inside a free sheet's gap. The screened hybrid's depths can be a few tenths of an eV too large, as its gap is mostly wider than G₀W₀'s and lacks spin–orbit coupling. A substrate or a dielectric would narrow the gap, and make donors and acceptors shallower. A carrier spreads over the cell if its mean weight on the outer half of the atoms is over 60% of that on all. A charge that is only such a carrier isn't counted, and a method that doesn't hold a charge has no value for its levels. A defect that is positive at mid-gap acts as a donor, and one that is negative as an acceptor, while a neutral one may still be a deep trap. There two charges are given where a level lies within 0.1 eV, and a neutral defect's spread carrier counts as given up. The screening length is 2π times the in-plane polarisability. One-electron levels are Kohn–Sham eigenvalues above that method's valence band, aligned by the far atoms with no charge correction. They're among the ten bands on either side of the last filled one, less those that spread over the cell. Without spin or spin–orbit coupling each holds two electrons. HSE06's solid reservoirs have r²SCAN+rVV10's cells, which are scaled to its own minimum unless they hold layers, chains or molecules. In a limit that is rich in one of the host's elements, the monolayer sets the other's, and no further compound is considered. A method in which the monolayer is unstable against its elements has no such limits. Heights count from the bent sheet, and nearest atoms are in Å from the defect's middle, with z along the normal. Moments are Hirshfeld's. A small v is a vacancy.", "notes": ["In HSE06 the level to the charge +2 lies well inside the valence band, and isn't listed.", "At the charge -2, r²SCAN+rVV10 didn't hold a further electron at the defect."], "host_values": {"lattice_constants_Å": {"HSE06": [3.284, 4.583], "r²SCAN+rVV10": [3.288, 4.587], "rev-vdW-DF2": [3.309, 4.541]}, "bonds_in_HSE06_Å": {"P–P": [2.2, 2.23]}, "band_gap_eV": {"HSE06": 1.6, "screened hybrid": 2.15, "r²SCAN+rVV10": 1.03, "rev-vdW-DF2": 0.78, "r²SCAN+rVV10 with spin–orbit coupling": 1.03, "G₀W₀ from r²SCAN, on HSE06's structure": 2.18}, "valence_band_from_the_vacuum_eV": {"HSE06": -5.46, "screened hybrid": -5.76, "r²SCAN+rVV10": -5.2, "rev-vdW-DF2": -5.16, "r²SCAN+rVV10 with spin–orbit coupling": -5.2}, "static_screening_length_in_r²SCAN+rVV10_Å": 32.4}, "formation_energy_when_neutral_eV": {"from α-Sn": {"HSE06": 1.67, "r²SCAN+rVV10": 1.57, "rev-vdW-DF2": 1.26}}, "energy_released_as_the_free_neutral_atom_joins_the_sheet_eV": {"HSE06": 1.49, "r²SCAN+rVV10": 1.89, "rev-vdW-DF2": 2.03}, "charge_with_the_Fermi_level_at_mid_gap": {"HSE06": "0", "screened hybrid": "+1 or 0", "r²SCAN+rVV10": "0", "rev-vdW-DF2": "0"}, "charges_stable_within_the_gap": {"HSE06": [1, 0], "screened hybrid": [1, 0]}, "charge_transition_levels": [{"transition": "(+1/0)", "from_the_vacuum_eV": {"HSE06": -4.77, "screened hybrid": -4.78, "r²SCAN+rVV10": -4.83, "rev-vdW-DF2": -4.97, "r²SCAN+rVV10 with spin–orbit coupling": -4.83}, "above_the_valence_band_eV": {"HSE06": 0.69, "screened hybrid": 0.98, "r²SCAN+rVV10": 0.37, "rev-vdW-DF2": 0.19, "r²SCAN+rVV10 with spin–orbit coupling": 0.36}, "below_the_conduction_band_eV": {"HSE06": 0.91, "screened hybrid": 1.17, "r²SCAN+rVV10": 0.67, "rev-vdW-DF2": 0.6, "r²SCAN+rVV10 with spin–orbit coupling": 0.67}}, {"transition": "(0/-1)", "from_the_vacuum_eV": {"HSE06": -3.54, "screened hybrid": -3.58}, "above_the_valence_band_eV": {"HSE06": 1.92, "screened hybrid": 2.17}, "below_the_conduction_band_eV": {"HSE06": -0.32, "screened hybrid": -0.02}}], "agreement_of_the_methods": "HSE06, r²SCAN+rVV10 and rev-vdW-DF2 agree on the sign of the formation energy from the elements, and span 0.41 eV, or 25% of the largest. HSE06, screened hybrid, r²SCAN+rVV10 and rev-vdW-DF2 agree on its charge at mid-gap, though a level lies close to there. From the vacuum, the 4 functionals' (+1/0) levels span 0.20 eV, or 13% of HSE06's gap. From the vacuum, the 2 functionals' (0/-1) levels span 0.04 eV, or 3% of HSE06's gap.", "states": [{"charge": 1, "method": "HSE06", "net_spin_μB": 1, "structure": "One Sn lies 1.91 Å beyond the sheet's outer plane of atoms, bridging two atoms, with 2 P at 2.67 Å.", "largest_moments_μB": ["Sn 0.55", "P 0.05", "P 0.05"], "Bader_charges_e": ["Sn +0.63"], "one_electron_levels_in_the_gap_eV": {"HSE06": ["0.21: up, filled, 53% on P, 46% on Sn", "1.42: up, empty, 94% on P, 6% on Sn", "1.51: up, empty, 95% on P, 5% on Sn", "1.19: down, empty, 72% on P, 28% on Sn", "1.45: down, empty, 97% on P", "1.54: down, empty, 95% on P, 5% on Sn"], "r²SCAN+rVV10 with spin–orbit coupling": ["0.09: filled", "0.76: empty", "0.91: empty"]}, "charge_correction_eV": 0.65, "nearest_atoms": ["Sn 0.00 0.00 2.89", "P 0.74 -1.62 0.91", "P -0.75 1.58 0.87", "P 2.47 1.56 0.99", "P -2.48 -1.60 1.02"]}, {"charge": 0, "method": "HSE06", "net_spin_μB": 0, "structure": "One Sn lies 1.86 Å beyond the sheet's outer plane of atoms, bridging two atoms, with 2 P at 2.59 Å.", "Bader_charges_e": ["Sn +0.49"], "one_electron_levels_in_the_gap_eV": {"HSE06": ["0.88: filled, 68% on P, 32% on Sn"], "r²SCAN+rVV10 with spin–orbit coupling": ["0.65 (×2): filled"]}, "nearest_atoms": ["Sn 0.00 0.00 2.79", "P -0.69 -1.56 0.84", "P 0.71 1.56 0.85", "P -2.47 1.58 0.99", "P 2.49 -1.59 0.99"], "next_states_found": [{"higher_by_eV": {"HSE06": 0.24}, "net_spin_μB": 2, "structure": "One Sn lies 1.85 Å beyond the sheet's outer plane of atoms, with 3 P at 2.56, 2.89 and 2.91 Å. The sheet bends by 0.1 Å across the cell."}]}, {"charge": -1, "method": "HSE06", "net_spin_μB": 1, "structure": "One Sn lies 1.73 Å beyond the sheet's outer plane of atoms, in a hollow, with 3 P at 2.57, 2.70 and 2.75 Å. Of the host's atoms, these have drawn apart: P–P from 2.20 to 2.66 Å. The sheet bends by 0.3 Å across the cell.", "largest_moments_μB": ["Sn 0.20", "P 0.08", "P 0.07", "P 0.07", "P 0.06"], "Bader_charges_e": ["Sn +0.54"], "one_electron_levels_in_the_gap_eV": {"HSE06": ["0.77: up, filled, 86% on P, 14% on Sn", "1.26: up, filled, 83% on P, 17% on Sn", "0.81: down, filled, 86% on P, 14% on Sn"]}, "charge_correction_eV": 0.58, "nearest_atoms": ["Sn 0.00 0.00 3.00", "P -0.38 -1.66 1.08", "P 1.18 1.67 1.24", "P -1.91 1.40 1.62", "P -0.49 3.11 1.36"]}], "lowest_neutral_shapes_of_the_search": [{"method": "r²SCAN+rVV10, roughly, in the small cell", "above_the_lowest_eV": 0.0, "net_spin_μB": 0, "structure": "One Sn lies 1.84 Å beyond the sheet's outer plane of atoms, bridging two atoms, with 2 P at 2.58 Å."}, {"method": "r²SCAN+rVV10, roughly, in the small cell", "above_the_lowest_eV": 0.2, "net_spin_μB": 2, "structure": "One Sn lies 1.80 Å beyond the sheet's outer plane of atoms, with 3 P at 2.56, 2.82 and 2.85 Å."}, {"method": "r²SCAN+rVV10, roughly, in the small cell", "above_the_lowest_eV": 0.27, "net_spin_μB": 0, "structure": "One P lies 1.14 Å outwards and 1.34 Å sideways from a site of P, with 2 P at 2.18 Å and 1 Sn at 2.70 Å. From it, that site's other neighbours are 1 P at 3.57 Å. One Sn lies 1.21 Å outwards and 1.36 Å sideways from a site of P, with 4 P at 2.70, 2.78 and 2.88 (×2) Å. The sheet bends by 0.2 Å across the cell."}, {"method": "r²SCAN+rVV10, roughly, in the small cell", "above_the_lowest_eV": 0.98, "net_spin_μB": 0, "structure": "One Sn lies 2.45 Å beyond the sheet's outer plane of atoms, bridging two atoms, with 2 P at 2.60 Å."}], "run_times": ["r²SCAN+rVV10 single point in our DFT code (48 atoms): 12 s on 4 vCPUs (AMD EPYC).", "r²SCAN+rVV10 rough relaxations of the search, up to eight in turn, in our DFT code, 15 runs (49 atoms): 55 to 1,032 s each on 4 vCPUs (AMD EPYC 9755).", "relaxations with a learned potential, and not DFT (49 atoms): 3 s on one shared H100.", "relaxations with the learned potential PET-MAD, and not DFT (49 atoms): 69 s on 16 vCPUs (Intel Xeon).", "r²SCAN+rVV10 single point in our DFT code, 5 runs (144 to 145 atoms): 32 to 207 s each on 16 vCPUs (AMD EPYC, Intel Xeon 6975P-C).", "r²SCAN+rVV10 relaxation in our DFT code, 12 runs (145 atoms): 129 to 741 s each on 16 vCPUs (AMD EPYC 9755, Intel Xeon 6975P-C).", "HSE06 single point in our DFT code (144 atoms): 13 s on one H200.", "HSE06 relaxation in our DFT code, 8 runs (145 atoms): 14 to 26 s each on one H100.", "HSE06 search for a lower electronic state in our DFT code, 4 runs (145 atoms): 26 to 31 s each on one H100.", "r²SCAN+rVV10 search for a lower electronic state in our DFT code, 3 runs (145 atoms): 189 to 263 s each on 16 vCPUs (AMD EPYC 9755, Intel Xeon 6975P-C).", "screened hybrid single point in our DFT code (144 atoms): 35 s on one H200.", "screened hybrid single point with a search for a lower electronic state in our DFT code, 4 runs (145 atoms): 36 to 93 s each on one H100.", "rev-vdW-DF2 single point in our DFT code (144 atoms): 20 s on 16 vCPUs (AMD EPYC).", "rev-vdW-DF2 relaxation with a search for a lower electronic state in our DFT code, 4 runs (145 atoms): 117 to 431 s each on 16 vCPUs (AMD EPYC 9755, Intel Xeon 6975P-C).", "r²SCAN+rVV10 spin–orbit single point in our DFT code (144 atoms): 10 s on one H100.", "r²SCAN+rVV10 spin–orbit single point with a search for a lower electronic state in our DFT code, 3 runs (145 atoms): 11 to 24 s each on one H100."]}